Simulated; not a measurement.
{"material": "amorphous SiO₂/largely crystalline HfO₂ with an oxide layer of 75% In and 25% Sr", "family": "dipole layers between amorphous silica and largely crystalline hafnia", "design": {"dopant": "In", "codopant": "Sr", "share": 25}, "added_cations_1e14_per_cm2": {"In": 5.44, "Sr": 1.81}, "method": "Learned potentials made this structure. NEP89 quenched the two films, and PET-MAD relaxed them, and then, with every mass set to 25 u, melted the middle of the stack at 5000 K, held it at 3200 K for 4.5 ps, cooled it to 1400 K in 9 ps and then to 100 K, and relaxed it. r²SCAN at 500 eV (PAW, Γ point, dipole correction) then relaxed it for up to 12 steps, towards 0.12 eV/Å. Atoms tagged 0 stayed where the potentials put them, and those tagged 2 moved as one body. The undoped stacks' and crystalline oxides' values were calculated beforehand in the DFT code, with the same PAW files. A threshold shift is the vacuum step of a blank, which is the same stack with a layer of HfO₂, less this stack's.", "check_against_measurements": "This method missed its check: for six elements, differences between mean shifts were 0.32 V off, where 0.25 was allowed and predicting no change gives 0.44. That supports a large change's direction, and not its size. The other quantities are unchecked. No measured shift was compared for In. Measured with Sr alone, in other stacks: the most negative of five caps of unknown dose (Kirsch et al., Applied Physics Letters, 2008), whose shifts were 0.25 to 0.6 V in size (Sivasubramani et al., VLSI Symposium 2007).", "limits": "There is no silicon channel, gate metal or fixed charge, and the layer was put at the interface by hand. The potentials have no explicit long-range electrostatics. PET-MAD's energies favour large dipoles more than r²SCAN's do, so it probably exaggerates differences between layers. The slab's free faces can set its gap. The melt's height is fixed by an assumed volume for each oxide, which the added thickness mostly repeats.", "note": "This is one small glass. Its step scatters from glass to glass by 0.6 to 1.2 V, depending on the layer, so only the mean of many is a prediction. A state's shares are as the DFT code divides it among the atoms, and another division would give other shares.", "zero_of_the_shifts": "The blank only adds HfO₂ to HfO₂, which should shift nothing, yet its vacuum step lies 0.26 ± 0.05 V from that of the stack with no layer, for an unknown cause. So the zero of these shifts is unsure by about that much, and those from the blank were mostly more negative than the measured ones.", "threshold_shift_of_all_cells_V": {"mean": -0.549, "standard_error": 0.076, "cells": 127, "mean_from_the_stack_with_no_layer": -0.278}, "r2SCAN": {"vacuum_step_hafnia_less_silica_eV": -1.561, "slab_gap_eV": 3.074, "highest_filled_state_shares": {"Si": 0.0, "O": 0.93, "Hf": 0.04, "In": 0.02, "Sr": 0.0}, "lowest_empty_state_shares": {"Si": 0.03, "O": 0.57, "Hf": 0.03, "In": 0.35, "Sr": 0.02}, "threshold_shift_V": -0.04, "largest_force_left_eV_per_angstrom": 0.378, "dopants": {"In": {"effective_coordination_number": 4.5, "oxygen_bond_angstrom": 2.114, "share_of_its_oxygens_on_Si": 0.48, "share_of_its_oxygens_on_Hf": 0.52}, "Sr": {"effective_coordination_number": 5.7, "oxygen_bond_angstrom": 2.584, "share_of_its_oxygens_on_Si": 0.33, "share_of_its_oxygens_on_Hf": 0.75}}, "Si_O_Si_bridges": 41, "oxygens_on_one_Si": 14, "O_O_bonds": 0}, "structure_from_the_learned_potentials": {"cell_angstrom": [10.5, 10.5, 29.0], "elements": "Si Si Si Si O Si O O O O O O O O Si O Si O O O O Si Si O Si O Si Si O Si O Si O O Si O O Si Si O Si O O O Si O Si O O O O O O O O Si O O O Si O O O O O O Si O O O Si O O O O Hf Hf Hf O O Hf O Hf O Hf O O Hf O O Hf Hf O O Hf Hf O O Hf Hf O O O O Hf O O Hf O Hf O O Hf O O O O O O O Hf O O O O Hf Hf O O O O O Hf Hf O O O O O O O O Hf Hf O In O O Sr Sr In O O O In O In O In In O O O", "tags": "1011010101001010100110011001000000101001000111001101111100101101010111101222222221111221111221211111112211122121212122121112112122111222121222221111111111111111111", "positions_angstrom": [[7.998, 8.203, 12.785], [0.029, 0.477, 6.24], [5.891, 2.096, 11.725], [1.338, 0.948, 9.833], [0.359, 4.674, 5.601], [10.049, 3.385, 10.691], [9.82, 3.483, 7.623], [7.172, 1.124, 11.47], [0.684, 6.24, 7.811], [7.296, 9.018, 11.575], [0.181, 1.954, 5.589], [3.672, 9.9, 7.892], [0.088, 7.243, 10.192], [10.15, 7.222, 5.612], [4.628, 3.893, 9.547], [7.643, 7.976, 5.69], [10.371, 5.982, 9.195], [6.54, 6.491, 7.488], [8.519, 3.264, 5.32], [5.936, 10.301, 9.537], [3.313, 9.755, 13.208], [5.299, 6.483, 8.5], [2.772, 0.63, 7.291], [4.623, 1.121, 12.011], [7.194, 10.28, 10.583], [7.267, 3.893, 7.542], [9.726, 9.904, 8.761], [5.404, 6.647, 13.755], [4.418, 3.445, 7.991], [9.18, 8.419, 6.116], [9.658, 9.838, 5.441], [4.358, 3.107, 6.421], [4.987, 6.878, 5.409], [2.139, 1.494, 8.519], [2.067, 5.883, 16.29], [1.559, 10.446, 6.449], [6.801, 7.195, 13.189], [0.732, 6.16, 6.181], [6.57, 6.749, 5.9], [5.11, 7.94, 9.149], [3.713, 6.039, 6.072], [9.44, 8.628, 7.736], [3.912, 6.239, 7.676], [5.598, 2.871, 10.34], [4.584, 9.449, 9.202], [9.222, 7.184, 12.388], [8.556, 4.02, 8.497], [9.779, 0.637, 7.685], [8.547, 9.101, 14.016], [1.364, 6.266, 12.374], [2.232, 6.563, 5.679], [0.222, 2.011, 10.183], [5.441, 5.323, 9.594], [0.867, 8.714, 12.48], [8.571, 3.336, 9.973], [0.269, 7.375, 11.829], [7.074, 5.351, 5.249], [8.817, 5.601, 8.82], [0.692, 1.572, 14.714], [9.993, 3.36, 6.012], [0.352, 4.669, 10.067], [2.128, 0.914, 11.336], [3.708, 4.437, 5.724], [0.668, 9.995, 9.532], [3.584, 1.677, 6.332], [4.686, 7.701, 14.8], [7.146, 3.866, 5.918], [3.227, 4.034, 10.316], [3.633, 9.587, 10.508], [8.554, 10.195, 9.761], [3.49, 0.002, 11.836], [5.812, 2.971, 5.687], [0.672, 5.518, 20.093], [0.653, 6.644, 23.698], [7.656, 6.643, 23.691], [4.156, 0.024, 22.22], [5.905, 2.689, 23.321], [7.655, 0.026, 22.222], [5.905, 4.16, 21.928], [9.407, 6.688, 21.735], [9.404, 2.688, 23.327], [9.252, 0.279, 18.014], [4.043, 9.79, 18.346], [1.586, 6.163, 17.846], [0.468, 9.476, 18.226], [5.906, 6.687, 21.735], [9.406, 4.16, 21.937], [7.078, 3.509, 14.733], [6.268, 5.542, 17.86], [4.045, 5.967, 20.055], [7.775, 4.185, 17.77], [7.656, 5.274, 22.218], [7.651, 3.836, 23.748], [9.431, 8.171, 18.018], [0.656, 5.276, 22.223], [0.61, 4.286, 18.419], [4.35, 2.583, 19.633], [0.533, 2.835, 19.858], [5.481, 6.879, 16.499], [2.439, 1.896, 19.534], [7.547, 2.75, 19.18], [4.187, 6.419, 12.707], [2.402, 1.44, 21.738], [2.404, 9.412, 21.937], [9.391, 1.576, 19.52], [0.65, 0.319, 19.871], [7.446, 7.965, 19.653], [0.653, 0.026, 22.224], [5.907, 1.437, 21.738], [5.96, 6.574, 19.636], [2.401, 6.691, 21.74], [9.655, 2.977, 17.666], [4.155, 5.275, 22.219], [7.637, 5.435, 20.097], [4.157, 6.641, 23.693], [2.807, 3.48, 13.553], [9.404, 9.411, 21.932], [4.156, 3.834, 23.746], [4.186, 0.029, 20.116], [5.906, 9.409, 21.931], [5.986, 1.525, 19.64], [7.701, 0.333, 20.14], [9.33, 5.513, 18.098], [0.654, 1.394, 23.698], [10.192, 3.335, 12.293], [9.266, 6.902, 19.614], [2.405, 2.688, 23.324], [6.333, 3.183, 16.48], [7.654, 9.085, 23.748], [0.652, 9.086, 23.749], [0.486, 8.057, 19.902], [1.587, 6.999, 15.244], [2.183, 6.946, 19.644], [2.404, 7.939, 23.325], [4.156, 9.083, 23.747], [0.655, 3.837, 23.751], [4.971, 7.882, 18.217], [7.655, 1.394, 23.697], [2.419, 8.6, 18.438], [4.154, 1.392, 23.692], [2.405, 4.161, 21.934], [9.404, 1.44, 21.741], [5.905, 7.937, 23.321], [9.404, 7.938, 23.321], [8.456, 1.954, 14.839], [9.632, 0.132, 14.908], [8.529, 4.607, 15.663], [1.152, 4.489, 16.113], [3.652, 3.169, 16.194], [9.432, 7.263, 15.752], [1.355, 2.234, 12.899], [6.16, 3.026, 13.01], [5.881, 0.204, 18.028], [0.248, 9.485, 16.187], [7.594, 9.385, 18.1], [7.093, 8.018, 16.507], [2.902, 4.914, 12.093], [2.718, 0.71, 17.879], [10.103, 3.152, 15.553], [2.521, 7.906, 13.602], [2.354, 3.388, 18.191], [5.912, 5.422, 14.749], [3.649, 5.613, 16.358]]}, "structure_after_r2SCAN": {"cell_angstrom": [10.5, 10.5, 29.0], "elements": "Si Si Si Si O Si O O O O O O O O Si O Si O O O O Si Si O Si O Si Si O Si O Si O O Si O O Si Si O Si O O O Si O Si O O O O O O O O Si O O O Si O O O O O O Si O O O Si O O O O Hf Hf Hf O O Hf O Hf O Hf O O Hf O O Hf Hf O O Hf Hf O O Hf Hf O O O O Hf O O Hf O Hf O O Hf O O O O O O O Hf O O O O Hf Hf O O O O O Hf Hf O O O O O O O O Hf Hf O In O O Sr Sr In O O O In O In O In In O O O", "tags": "1011010101001010100110011001000000101001000111001101111100101101010111101222222221111221111221211111112211122121212122121112112122111222121222221111111111111111111", "positions_angstrom": [[7.692, 8.182, 12.663], [0.029, 0.477, 6.24], [5.809, 2.068, 11.602], [1.292, 1.008, 9.803], [0.359, 4.674, 5.601], [9.99, 3.426, 10.731], [9.82, 3.483, 7.623], [7.115, 1.111, 11.406], [0.684, 6.24, 7.811], [7.042, 8.96, 11.407], [0.181, 1.954, 5.589], [3.672, 9.9, 7.892], [-0.049, 7.318, 10.129], [10.15, 7.222, 5.612], [4.554, 3.897, 9.534], [7.643, 7.976, 5.69], [10.347, 6.008, 9.184], [6.54, 6.491, 7.488], [8.519, 3.264, 5.32], [5.893, 10.343, 9.435], [2.94, 9.977, 13.225], [5.299, 6.483, 8.5], [2.772, 0.63, 7.291], [4.612, 1.057, 12.047], [7.126, 10.279, 10.497], [7.267, 3.893, 7.542], [9.726, 9.904, 8.761], [5.061, 6.503, 13.358], [4.418, 3.445, 7.991], [9.18, 8.419, 6.116], [9.658, 9.838, 5.441], [4.358, 3.107, 6.421], [4.987, 6.878, 5.409], [2.139, 1.494, 8.519], [1.392, 5.898, 15.992], [1.559, 10.446, 6.449], [6.531, 7.157, 13.134], [0.732, 6.16, 6.181], [6.57, 6.749, 5.9], [5.098, 7.939, 9.149], [3.713, 6.039, 6.072], [9.44, 8.628, 7.736], [3.912, 6.239, 7.676], [5.487, 2.754, 10.196], [4.559, 9.44, 9.205], [8.974, 7.205, 12.293], [8.556, 4.02, 8.497], [9.779, 0.637, 7.685], [8.136, 9.12, 13.889], [1.221, 6.468, 12.33], [2.232, 6.563, 5.679], [0.193, 2.079, 10.182], [5.423, 5.292, 9.564], [0.501, 8.884, 12.353], [8.539, 3.361, 9.981], [0.019, 7.474, 11.761], [7.074, 5.351, 5.249], [8.817, 5.601, 8.82], [0.162, 1.555, 14.604], [9.993, 3.36, 6.012], [0.313, 4.738, 10.156], [2.114, 0.981, 11.258], [3.708, 4.437, 5.724], [0.652, 10.037, 9.537], [3.584, 1.677, 6.332], [4.063, 7.539, 14.238], [7.146, 3.866, 5.918], [3.121, 3.977, 10.239], [3.641, 9.56, 10.554], [8.54, 10.163, 9.765], [3.405, 0.044, 11.816], [5.812, 2.971, 5.687], [-0.136, 5.44, 19.74], [-0.175, 6.545, 23.332], [6.828, 6.545, 23.325], [3.328, -0.074, 21.855], [5.077, 2.591, 22.955], [6.827, -0.072, 21.856], [5.077, 4.061, 21.562], [8.58, 6.59, 21.37], [8.576, 2.59, 22.962], [8.527, 0.308, 17.551], [3.26, 9.734, 17.974], [0.858, 6.066, 17.54], [-0.178, 9.438, 17.954], [5.078, 6.589, 21.37], [8.578, 4.061, 21.571], [6.55, 3.546, 14.589], [5.51, 5.574, 17.488], [3.253, 5.873, 19.692], [7.018, 4.186, 17.714], [6.828, 5.176, 21.852], [6.823, 3.738, 23.382], [8.681, 8.224, 17.729], [-0.172, 5.178, 21.858], [-0.185, 4.236, 18.046], [3.521, 2.454, 19.172], [-0.286, 2.784, 19.501], [4.797, 6.88, 16.117], [1.574, 1.818, 19.183], [6.766, 2.686, 19.027], [4.28, 6.01, 12.08], [1.574, 1.342, 21.373], [1.576, 9.314, 21.571], [8.588, 1.53, 19.136], [-0.196, 0.264, 19.584], [6.664, 7.899, 19.307], [-0.175, -0.072, 21.858], [5.079, 1.338, 21.372], [5.148, 6.558, 19.254], [1.574, 6.592, 21.374], [8.802, 3.022, 17.334], [3.327, 5.177, 21.854], [6.811, 5.319, 19.673], [3.329, 6.543, 23.328], [2.537, 3.445, 13.476], [8.576, 9.313, 21.566], [3.328, 3.736, 23.381], [3.442, -0.105, 19.759], [5.078, 9.31, 21.566], [5.175, 1.438, 19.281], [6.899, 0.206, 19.722], [8.578, 5.554, 17.744], [-0.173, 1.296, 23.333], [10.109, 3.341, 12.334], [8.508, 6.902, 19.269], [1.577, 2.59, 22.958], [5.763, 3.194, 16.356], [6.826, 8.987, 23.383], [-0.176, 8.988, 23.383], [-0.264, 7.994, 19.594], [0.971, 7.14, 15.082], [1.412, 6.844, 19.322], [1.576, 7.841, 22.959], [3.328, 8.985, 23.382], [-0.173, 3.738, 23.385], [4.215, 7.866, 17.856], [6.827, 1.295, 23.332], [1.699, 8.47, 18.154], [3.326, 1.294, 23.327], [1.577, 4.063, 21.569], [8.577, 1.341, 21.376], [5.078, 7.839, 22.955], [8.576, 7.839, 22.956], [7.878, 1.937, 14.67], [9.023, 0.19, 14.947], [8.018, 4.717, 15.156], [0.48, 4.552, 15.71], [3.155, 3.234, 16.027], [8.768, 7.195, 15.502], [1.191, 2.04, 12.928], [5.978, 3.155, 12.754], [5.059, 0.191, 17.626], [-0.269, 9.417, 15.956], [6.842, 9.392, 17.775], [6.342, 8.078, 16.173], [2.568, 4.888, 11.962], [1.739, 0.507, 17.641], [9.52, 3.263, 15.021], [2.028, 8.156, 13.611], [1.506, 3.249, 17.779], [5.381, 5.41, 14.574], [2.974, 5.651, 16.064]]}, "run_times": ["melt and quench of 2 cells with the learned potential PET-MAD, 64 runs (163 atoms): 2,027 to 4,912 s each on 4 vCPUs (AMD EPYC, Intel Xeon).", "r²SCAN relaxation, 127 runs (163 atoms): 136 to 1,043 s each on 16 vCPUs (AMD EPYC, Intel Xeon).", "HSE06 single point, 4 runs (163 atoms): 420 to 833 s each on 16 vCPUs (AMD EPYC, Intel Xeon)."]}